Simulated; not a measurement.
{"formula": "V3F10", "space_group": "Pmma", "property": "orbital make-up of the electronic states", "method": {"name": "r²SCAN+U (U = 1 eV on V), with Löwdin's projections of the states", "program": "our DFT code", "known_error": "In our tests on eleven compounds of Cr to Ni, VASP's U, which acts on other orbitals than our DFT code's, gave the d states 1 to 9 points more of the valence edge, in one made the lowest empty state another band's, and moved the d states' centre up by up to 0.4 eV and the anion's p down by up to 0.6 in the five where those were compared, while another choice of orbitals often changes a share by 10 to 60% of itself."}, "notes": ["Our DFT code projects the states on free atoms' orbitals, made orthogonal by Löwdin's method, and our own script averages over energy, so counts and shares are approximate.", "A shell's centre is the mean energy of the middle 80% of its filled states, over all its element's atoms, and its marks are the means around their 10% and 90% points. Its count includes its share of the bonds, so a formally empty shell has one too.", "What a shell has below the lowest energy that is counted, as in the 2s bands of N, O and F, is left out, so its count can be short.", "Energies are from the Fermi level, and states are counted down to −12 eV. A shell may have gaps between its marks, so its centre is a mean and needn't be a level. Weight in a distant band can pull a mark far out, and the centre too.", "The U lowers the filled states of the shell that it acts on and raises the empty ones, so these figures depend on its size.", "Densities of states are of both spins, and are converged to about 5%, except beside narrow peaks and in dips. Those at the Fermi level are averaged over about 0.1 eV, so beside a steep edge they take in its tail.", "The rest of the states lies in shells that aren't named, such as most elements' outer s, or in no orbital, as between the atoms. Most metals' empty p shells aren't projected on, so their neighbours' counts and shares take in part of that weight.", "The remaining notes are on the crystal's structure and ground state.", "r²SCAN+U can choose the wrong magnetic order, or give one to a crystal that really has none."], "caution": "The crystal's structure or ground state is in some doubt; see the notes after the results.", "structure": {"cell": {"a": 7.481, "b": 7.089, "c": 6.323}, "sites": [["V", "2a", 0, 0, 0], ["V", "4h", 0, 0.2736, 0.5], ["F", "2c", 0, 0, 0.5], ["F", "2e", 0.25, 0, 0.0799], ["F", "4j", 0.0507, 0.5, 0.6655], ["F", "4k", 0.25, 0.271, 0.4225], ["F", "8l", 0.0508, 0.1904, 0.8016]], "relaxed_in": "r²SCAN+U (U = 1 eV on V)", "starting_structure": "a calculated one from the Materials Project"}, "values": {"filled_shells": {"V 3d": {"electrons_per_atom": 2.8, "centre_eV": -3.27, "lower_mark_eV": -6.8, "upper_mark_eV": -0.3}, "F 2p": {"electrons_per_atom": 5.6, "centre_eV": -4.94, "lower_mark_eV": -6.8, "upper_mark_eV": -3.5}}, "states_at_the_fermi_level_per_eV_per_atom": 0.26, "mean_states_per_eV_per_atom_in_ranges_from_the_fermi_level": {"−1.5 to 0 eV": 0.26, "−0.3 to 0 eV": 0.28, "0 to 0.3 eV": 0.23, "0 to 1.5 eV": 0.11}, "shares_at_the_fermi_level_percent": {"V 3d": 76, "F 2p": 21, "the rest": 2}, "states_at_the_fermi_level_per_eV_per_atom_of_its_element": {"V 3d": 0.86, "F 2p": 0.072}}, "ground_state": {"method": "r²SCAN+U", "program": "our DFT code", "energy_above_hull_meV_per_atom": 55, "magnetic_order": "ferromagnetic"}, "notes_on_the_results": {"notes": ["Within 1.5 eV of the Fermi level the density of states, per eV and atom and averaged over about 0.1 eV, is highest (0.45) at −0.45 eV. It stays above half of that from −0.93 to +0.18 eV. Unaveraged, it is under 0.002, as in a gap or a very light band, from about +0.43 to +0.98 eV.", "The remaining notes are on the crystal's structure and ground state.", "The electrons with a U may settle in several states, and this is the lowest that a search found in this cell.", "The ground state's Fermi level lies about 0.4 eV below a gap of about 0.6 eV, with 2 holes between them for every 26 atoms.", "The crystal comes out as a metal with its U, which suits insulators: a U favours moments, and an order of charges or orbitals that would open a gap can be missed."]}, "run_times": {"this_property": ["Our DFT code, r²SCAN+U single point with density of states (26 atoms, 150 k-points, 990-point k-mesh for the density of states, spin-polarised): 2.7 min on 16 vCPUs (Intel Xeon)."]}}